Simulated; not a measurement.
{"material": "amorphous Ca₀.₇Ti₀.₃O₀.₇₉N₀.₃₄ on GaN", "family": "amorphous insulators on GaN and silicon carbide", "design": {"channel": "GaN", "host": "Ca", "guest": "Ti", "share": 0.3, "nitrogen": 0.3}, "what": "one cell of amorphous Ca₀.₇Ti₀.₃O₀.₇₉N₀.₃₄", "formula": "Ca37Ti16N18O42", "method": "Quenched from the melt with the learned potential PET-MAD, which also gave the vibrations, and relaxed with its cell in r²SCAN (our DFT code). The gap with vibrations is from one snapshot, so its difference from the gap at rest is noisy. A gap is at Γ. It passes over one filled level for every 20 anions, and up to as many empty ones that are spread over fewer than ten atoms. The optical permittivity is from r²SCAN in VASP.", "check_against_measurements": {"summary": "Barriers for holes were compared with 18 photoemission values from three groups, mostly of simple oxides on GaN. A change of insulator within one group's values was 0.63 eV off, against 1.03 eV for predicting no change, but among the metal oxides alone it was hardly better than predicting no change. Barriers for electrons failed the same check (1.6 eV off, no better than no change), and oxynitrides, the interface's own dipole and the other properties are unchecked.", "properties": {"barrier for holes": {"bar": "missed, with an error in a change of 0.63 eV, where 0.5 was allowed and predicting no change gives 1.03", "least_change_taken_as_resolved": "0.65 eV"}}, "failed": {"barrier for electrons": "an error in a change of 1.63 eV, against a bar of 0.50 and 1.60 for predicting no change"}}, "known_limit": "Against 12 measured cases on GaN and SiC, ten of this method's conduction edges were within about 0.8 eV, as often high as low. MgO's was about 3 eV too low, and that of an oxide of Al and Ti 1.5 eV too high. So a change in the barrier for electrons between insulators was no better than predicting none.", "caveats": ["By our own rule, a cell is partly crystallised if its cations' strongest Bragg peak is over half a perfect crystal's. Glassy ones have 0.15 to 0.4 of it, and some lie between.", "The hybrid's gaps of these glasses can miss those of real films by about 2 eV either way. Silica's is 9.9 eV against a measured 8.9 (Afanas'ev and Stesmans, 2000), and MgO's barriers on GaN are 2.3 eV for holes and 0.1 for electrons, against a measured 1.2 and 2.8 (Supardan and colleagues, 2019)."], "quench_ps": 14.4, "partly_crystallised": false, "density_g_cm3": 3.009, "optical_permittivity_zz": 4.076, "gap_ev": {"r2scan": 2.608, "hse06": 3.396, "dielectric_dependent_pbe0": 4.088, "dielectric_dependent_pbe0_with_vibrations": 3.954}, "cations": {"Ca": {"anions_around": 5.514, "median_bond_angstrom": 2.404}, "Ti": {"anions_around": 4.188, "median_bond_angstrom": 1.877}}, "largest_force_left_ev_angstrom": 0.021, "structure_from_learned_potential": {"lattice_angstrom": [[12.093, 0.0, 0.0], [0.0, 12.093, 0.0], [0.0, 0.0, 12.093]], "sites_fractional": [["Ti", 0.9157, 0.6639, 0.9303], ["Ca", 0.4348, 0.9752, 0.9093], ["Ca", 0.857, 0.1715, 0.4073], ["N", 0.1736, 0.4712, 0.5551], ["O", 0.2177, 0.6322, 0.0476], ["O", 0.4021, 0.8165, 0.2644], ["Ca", 0.6004, 0.7279, 0.898], ["Ti", 0.4241, 0.6469, 0.715], ["O", 0.4961, 0.6006, 0.1509], ["Ca", 0.4592, 0.4693, 0.2734], ["N", 0.1684, 0.1547, 0.1569], ["O", 0.8815, 0.0513, 0.5458], ["Ca", 0.5709, 0.74, 0.2503], ["Ca", 0.6636, 0.1778, 0.8542], ["Ca", 0.8883, 0.8768, 0.6241], ["N", 0.7567, 0.4486, 0.717], ["N", 0.815, 0.3697, 0.2545], ["N", 0.7886, 0.9943, 0.7447], ["O", 0.5877, 0.1259, 0.0385], ["Ti", 0.856, 0.1148, 0.6911], ["O", 0.7821, 0.7283, 0.559], ["O", 0.3404, 0.1031, 0.0], ["Ca", 0.5929, 0.7438, 0.5316], ["N", 0.2083, 0.9172, 0.0579], ["Ti", 0.0841, 0.825, 0.3344], ["N", 0.8908, 0.3489, 0.496], ["N", 0.0072, 0.8144, 0.2017], ["O", 0.2654, 0.4113, 0.8035], ["Ca", 0.3283, 0.84, 0.4293], ["Ca", 0.3134, 0.1122, 0.4699], ["O", 0.0198, 0.3573, 0.777], ["O", 0.9072, 0.3176, 0.05], ["Ti", 0.058, 0.8833, 0.0697], ["Ca", 0.9336, 0.1371, 0.0908], ["Ca", 0.6537, 0.0434, 0.5819], ["O", 0.3572, 0.7246, 0.5793], ["O", 0.9579, 0.5876, 0.8106], ["Ca", 0.1894, 0.0314, 0.7402], ["Ca", 0.3173, 0.5278, 0.9323], ["Ti", 0.5445, 0.4862, 0.5045], ["Ca", 0.2093, 0.3702, 0.1735], ["Ca", 0.0894, 0.5252, 0.3892], ["Ti", 0.1038, 0.0984, 0.2963], ["O", 0.2725, 0.6538, 0.7843], ["O", 0.8836, 0.1878, 0.8546], ["Ti", 0.8535, 0.7191, 0.4225], ["O", 0.8985, 0.5571, 0.0482], ["Ca", 0.8647, 0.9278, 0.9051], ["O", 0.4946, 0.2711, 0.789], ["Ti", 0.8175, 0.4363, 0.3954], ["Ca", 0.3125, 0.5728, 0.4677], ["Ca", 0.3201, 0.9638, 0.205], ["N", 0.5348, 0.7486, 0.7223], ["N", 0.1718, 0.9573, 0.3392], ["O", 0.5752, 0.8849, 0.9923], ["Ca", 0.4344, 0.2024, 0.1302], ["Ca", 0.8363, 0.919, 0.2533], ["O", 0.3025, 0.8984, 0.8036], ["Ca", 0.3168, 0.6658, 0.1965], ["Ca", 0.1978, 0.7862, 0.6616], ["N", 0.1268, 0.1751, 0.4242], ["Ca", 0.4261, 0.8985, 0.6578], ["O", 0.4936, 0.5699, 0.882], ["O", 0.9489, 0.0822, 0.2715], ["N", 0.5305, 0.917, 0.4734], ["O", 0.6729, 0.356, 0.9513], ["O", 0.0455, 0.4592, 0.2064], ["Ti", 0.6449, 0.9879, 0.0811], ["N", 0.4765, 0.5184, 0.6382], ["Ti", 0.91, 0.4281, 0.1478], ["O", 0.7915, 0.7304, 0.8753], ["Ca", 0.3196, 0.2649, 0.8881], ["Ca", 0.2184, 0.7731, 0.9205], ["N", 0.0175, 0.7714, 0.9672], ["Ti", 0.4578, 0.1681, 0.6867], ["Ti", 0.0273, 0.219, 0.8194], ["O", 0.3593, 0.3672, 0.0498], ["O", 0.2772, 0.5005, 0.2883], ["Ca", 0.8524, 0.3968, 0.8776], ["O", 0.6252, 0.9321, 0.2277], ["Ca", 0.0571, 0.6374, 0.1311], ["Ca", 0.7017, 0.2704, 0.1149], ["O", 0.7496, 0.762, 0.3275], ["Ca", 0.803, 0.6243, 0.7087], ["N", 0.7312, 0.2072, 0.6593], ["Ca", 0.0671, 0.3042, 0.5637], ["O", 0.516, 0.0435, 0.7471], ["O", 0.1826, 0.7057, 0.362], ["N", 0.9639, 0.8276, 0.4379], ["O", 0.3087, 0.1813, 0.6799], ["Ca", 0.5811, 0.4355, 0.7865], ["O", 0.0325, 0.147, 0.6875], ["O", 0.899, 0.5729, 0.3917], ["Ca", 0.5346, 0.4587, 0.039], ["O", 0.673, 0.0978, 0.3905], ["O", 0.5255, 0.6062, 0.4108], ["O", 0.0579, 0.8994, 0.6859], ["N", 0.7922, 0.0002, 0.0713], ["Ti", 0.5588, 0.0007, 0.3509], ["O", 0.4372, 0.0907, 0.3053], ["N", 0.6791, 0.4074, 0.4755], ["Ca", 0.5674, 0.257, 0.3906], ["O", 0.4932, 0.1661, 0.5424], ["O", 0.1538, 0.1661, 0.8925], ["Ca", 0.3287, 0.382, 0.6348], ["O", 0.0259, 0.0163, 0.9977], ["Ti", 0.1872, 0.0758, 0.0254], ["O", 0.4407, 0.3928, 0.4499], ["Ca", 0.126, 0.5116, 0.7401], ["O", 0.2633, 0.9594, 0.5691], ["Ti", 0.7663, 0.3498, 0.6039], ["Ca", 0.0694, 0.0046, 0.5236], ["O", 0.552, 0.3239, 0.2055]]}, "structure_after_r2scan": {"lattice_angstrom": [[11.732, -0.345, 0.307], [-0.345, 12.334, 0.238], [0.307, 0.238, 12.124]], "sites_fractional": [["Ti", 0.9162, 0.6558, 0.9402], ["Ca", 0.4229, 0.9669, 0.9063], ["Ca", 0.88, 0.1779, 0.3965], ["N", 0.1813, 0.4689, 0.5581], ["O", 0.2109, 0.6307, 0.0585], ["O", 0.3977, 0.8046, 0.2734], ["Ca", 0.601, 0.7382, 0.9012], ["Ti", 0.4247, 0.6464, 0.7355], ["O", 0.5005, 0.6023, 0.15], ["Ca", 0.4628, 0.472, 0.2824], ["N", 0.2033, 0.1471, 0.1559], ["O", 0.8758, 0.0533, 0.5443], ["Ca", 0.5718, 0.7415, 0.2499], ["Ca", 0.6524, 0.1829, 0.8504], ["Ca", 0.8622, 0.8769, 0.6215], ["N", 0.7689, 0.4472, 0.717], ["N", 0.8015, 0.3678, 0.2592], ["N", 0.7776, 0.9909, 0.749], ["O", 0.6074, 0.1231, 0.0439], ["Ti", 0.8555, 0.1091, 0.6925], ["O", 0.772, 0.7143, 0.5643], ["O", 0.354, 0.111, 0.9797], ["Ca", 0.581, 0.7444, 0.5347], ["N", 0.2182, 0.9191, 0.0523], ["Ti", 0.0788, 0.8223, 0.3315], ["N", 0.9073, 0.3571, 0.4884], ["N", 0.9985, 0.821, 0.2039], ["O", 0.2703, 0.4172, 0.8049], ["Ca", 0.3336, 0.8579, 0.4352], ["Ca", 0.3141, 0.1207, 0.4639], ["O", 0.0201, 0.3509, 0.7694], ["O", 0.8973, 0.3116, 0.0521], ["Ti", 0.0589, 0.8818, 0.0679], ["Ca", 0.9142, 0.1248, 0.0671], ["Ca", 0.6563, 0.0569, 0.5742], ["O", 0.3499, 0.7368, 0.5754], ["O", 0.9673, 0.5768, 0.8276], ["Ca", 0.1825, 0.03, 0.739], ["Ca", 0.3011, 0.5236, 0.9428], ["Ti", 0.556, 0.4948, 0.5059], ["Ca", 0.2102, 0.3611, 0.1906], ["Ca", 0.093, 0.5136, 0.3936], ["Ti", 0.1092, 0.0909, 0.2857], ["O", 0.265, 0.6535, 0.7923], ["O", 0.8837, 0.1763, 0.8653], ["Ti", 0.847, 0.7166, 0.4257], ["O", 0.8939, 0.5529, 0.0634], ["Ca", 0.882, 0.9137, 0.8888], ["O", 0.4927, 0.2835, 0.7664], ["Ti", 0.8261, 0.4397, 0.3928], ["Ca", 0.3214, 0.586, 0.4745], ["Ca", 0.328, 0.9505, 0.2026], ["N", 0.5231, 0.7625, 0.7326], ["N", 0.1717, 0.9541, 0.3383], ["O", 0.5535, 0.8812, 0.0019], ["Ca", 0.4235, 0.1988, 0.1307], ["Ca", 0.8325, 0.9191, 0.2508], ["O", 0.2872, 0.8969, 0.7999], ["Ca", 0.3147, 0.6579, 0.201], ["Ca", 0.1877, 0.7908, 0.6745], ["N", 0.1197, 0.1726, 0.4088], ["Ca", 0.4236, 0.9034, 0.6578], ["O", 0.4851, 0.5771, 0.8768], ["O", 0.9516, 0.0829, 0.2531], ["N", 0.536, 0.9255, 0.4752], ["O", 0.6613, 0.3606, 0.9473], ["O", 0.0447, 0.4471, 0.211], ["Ti", 0.6452, 0.9791, 0.0766], ["N", 0.4884, 0.5394, 0.6364], ["Ti", 0.9092, 0.4188, 0.1493], ["O", 0.7959, 0.7168, 0.8732], ["Ca", 0.3244, 0.274, 0.8878], ["Ca", 0.2196, 0.7651, 0.9289], ["N", 0.0173, 0.7694, 0.971], ["Ti", 0.4535, 0.1749, 0.6755], ["Ti", 0.0297, 0.2158, 0.8181], ["O", 0.3523, 0.3696, 0.048], ["O", 0.2781, 0.4945, 0.2981], ["Ca", 0.8566, 0.3932, 0.8765], ["O", 0.6259, 0.9359, 0.2291], ["Ca", 0.0475, 0.6389, 0.1578], ["Ca", 0.6941, 0.2776, 0.1116], ["O", 0.742, 0.7667, 0.3392], ["Ca", 0.8301, 0.6184, 0.7084], ["N", 0.7419, 0.2096, 0.6642], ["Ca", 0.0773, 0.2989, 0.5628], ["O", 0.5046, 0.0546, 0.7443], ["O", 0.1553, 0.6929, 0.3319], ["N", 0.9604, 0.8265, 0.4455], ["O", 0.3012, 0.1879, 0.6643], ["Ca", 0.5838, 0.445, 0.7862], ["O", 0.0339, 0.1431, 0.6894], ["O", 0.9014, 0.5819, 0.3803], ["Ca", 0.5291, 0.4633, 0.0417], ["O", 0.6833, 0.1118, 0.3805], ["O", 0.5328, 0.6077, 0.4063], ["O", 0.0339, 0.8955, 0.6952], ["N", 0.7952, 0.9662, 0.0583], ["Ti", 0.5659, 0.0106, 0.3498], ["O", 0.4356, 0.0802, 0.3041], ["N", 0.6906, 0.4132, 0.4849], ["Ca", 0.5879, 0.2715, 0.3852], ["O", 0.5004, 0.1691, 0.5326], ["O", 0.1544, 0.1718, 0.8943], ["Ca", 0.3367, 0.3865, 0.6355], ["O", 0.0348, 0.0147, 0.9987], ["Ti", 0.1989, 0.0757, 0.0228], ["O", 0.4514, 0.395, 0.4612], ["Ca", 0.1309, 0.508, 0.7389], ["O", 0.2568, 0.9674, 0.5706], ["Ti", 0.78, 0.3524, 0.6066], ["Ca", 0.0659, 0.9957, 0.5198], ["O", 0.5383, 0.3268, 0.2053]]}, "run_times": ["r²SCAN and HSE06 on the channel's crystal in our DFT code (4 atoms): 11 s on 16 vCPUs (Intel Xeon).", "melt, quench and vibrations of the glass with PET-MAD, 6 runs (113 atoms): 1,078 to 2,360 s each on 4 vCPUs (AMD EPYC, Intel Xeon).", "r²SCAN relaxation of the glass in our DFT code, 6 runs (113 atoms): 235 to 1,041 s each on 16 vCPUs (Intel Xeon).", "levels of the glass in our DFT code, once with HSE06 and twice with dielectric-dependent PBE0, 6 runs (113 atoms): 518 to 811 s each on 16 vCPUs (Intel Xeon).", "melt and quench of the insulator on the channel with PET-MAD, 10 runs (297 atoms): 573 to 1,589 s each on 16 vCPUs (AMD EPYC, Intel Xeon).", "r²SCAN relaxation of the stack in our DFT code, 10 runs (387 atoms): 512 to 1,452 s each on 16 vCPUs (Intel Xeon)."]}